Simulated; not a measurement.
{"formula": "BaCaPdSi3", "space_group": "Fmmm", "property": "plasma frequency and Fermi velocity", "method": {"name": "r²SCAN", "program": "The DFT code and BoltzTraP2 26.3.1", "known_error": "In our tests on 28 metals, its plasma frequencies missed the measured ones by 13% in the median and were mostly too high, most of all in the magnets Fe and FeSn, at 1.7 and 2.6 times the measured."}, "notes": ["BoltzTraP2 interpolated the bands from 911 irreducible k-points. The sums over the Fermi surface are at 300 K, without spin–orbit coupling. The plasma frequency is Drude's, unscreened. All electrons are taken to have one mean free path λ, which isn't calculated. Correlations that make electrons heavier are left out."], "structure": {"cell": {"a": 8.39, "b": 9.445, "c": 14.274}, "sites": [["Ba", "8h", 0, 0.2465, 0], ["Ca", "8f", 0.25, 0.25, 0.25], ["Pd", "8i", 0, 0, 0.1687], ["Si", "8i", 0, 0, 0.3325], ["Si", "16n", 0.2468, 0, 0.4127]], "relaxed_in": "r²SCAN", "starting_structure": "a calculated one from the Open Quantum Materials Database"}, "values": {"plasma_frequency_eV": 3.02, "rms_fermi_velocity_1e5_m_per_s": 4.66, "resistivity_times_mean_free_path_1e-16_ohm_m2": 26.9, "lowest_plasma_frequency_eV": 1.72, "highest_plasma_frequency_eV": 3.62, "resistivity_times_mean_free_path_along_best_axis_1e-16_ohm_m2": 19.3, "resistivity_times_mean_free_path_along_worst_axis_1e-16_ohm_m2": 66.0}, "ground_state": {"method": "r²SCAN", "program": "dft", "energy_above_hull_meV_per_atom": 40, "magnetic_order": "none"}, "notes_on_the_results": {"notes": ["The plasma frequency is 3.62 eV along c, 3.35 along a and 1.72 along b, with a root mean square of 3.02. On their own k-mesh, these sums have 0.38 states per eV and atom at the Fermi level.", "The resistivity times λ is 19.3 × 10⁻¹⁶ Ω m² along c, 22.5 along a and 66.0 along b, with a harmonic mean of 26.9."]}, "run_times": {"this_property": ["r²SCAN single point with band energies, 7 runs (12 atoms, 189 k-points): from 10 s (bands at 58 k-points) to 31 s (bands at 911 k-points) on 16 vCPUs (AMD EPYC), summing to 2.6 min.", "BoltzTraP2, band interpolation and Boltzmann transport, 4 runs (12 atoms, 6 bands): from 3 s (58 irreducible k-points) to 6 s (911 irreducible k-points) on 4 vCPUs (AMD EPYC), summing to 15 s.", "Together these used 43 vCPU-minutes."]}}